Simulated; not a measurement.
{"formula": "Ba3Al2Sb4", "space_group": "C2/m", "property": "relaxed structure and formation energy", "method": {"name": "r²SCAN+rVV10", "program": "dft"}, "notes": ["A learned potential took the relaxation's first steps, and DFT finished it. No distortion of lower symmetry was looked for, except any that an order of spins or orbitals brings, so the crystal may be unstable against one.", "The values with spin–orbit coupling rest on a further run, with no atom moved. All the others leave it out.", "The hull is built from a list of measured and predicted phases of these elements, in the same method. Most of those were relaxed by a learned potential and then loosely by DFT, which in a few left the potential's cell as it was.", "A label such as Ba1 counts that element's sites, in the structure's order.", "The formation energy is relative to bcc Ba, fcc Al and rhombohedral Sb."], "caution": "Some of these results are doubtful; see the notes after them.", "structure": {"cell": {"a": 17.537, "b": 4.533, "c": 8.414, "beta": 110.6}, "sites": [["Ba", "2a", 0, 0, 0], ["Ba", "4i", 0.1274, 0, 0.5461], ["Al", "4i", 0.3287, 0, 0.0253], ["Sb", "4i", 0.2142, 0, 0.1854], ["Sb", "4i", 0.471, 0, 0.2774]], "relaxed_in": "r²SCAN+rVV10", "before_relaxation": {"source": "a calculated one from the Open Quantum Materials Database", "space_group": "C2/m", "cell": {"a": 17.66, "b": 4.624, "c": 8.419, "beta": 110.37}, "sites": [["Ba", "2a", 0, 0, 0], ["Ba", "4i", 0.1297, 0, 0.5513], ["Al", "4i", 0.3291, 0, 0.0239], ["Sb", "4i", 0.2139, 0, 0.1849], ["Sb", "4i", 0.4724, 0, 0.2818]]}}, "values": {"formation_energy_eV_per_atom": -0.907, "energy_above_hull_meV_per_atom": 43, "cohesive_energy_eV_per_atom": 3.72, "band_gap_eV": 0.0, "states_at_fermi_level_per_eV_per_atom": 0.04, "unenhanced_sommerfeld_coefficient_mJ_per_K2_per_mol_of_atoms": 0.09, "density_g_per_cm3": 5.05, "volume_Å3_per_atom": 34.78, "magnetic_order": "none", "formation_energy_with_spin_orbit_eV_per_atom": -0.908, "band_gap_with_spin_orbit_eV": 0.0, "states_at_fermi_level_with_spin_orbit_per_eV_per_atom": 0.04, "dimensions_of_bonding": 3, "is_polar": false, "nearest_neighbours_Å": {"Al–Sb": 2.65, "Ba–Sb": 3.42}, "neighbours": {"Ba1": "6 Sb (4 at 3.42 and 2 at 3.52 Å) and 4 Al at 3.83 Å", "Ba2": "7 Sb at 3.48 to 3.84 Å", "Al": "4 Sb (1 at 2.65, 1 at 2.78 and 2 at 2.81 Å), 2 Al at 3.48 Å and 2 Ba at 3.83 Å", "Sb1": "3 Al (1 at 2.78 and 2 at 2.81 Å) and 4 Ba (1 at 3.52, 2 at 3.68 and 1 at 3.84 Å)", "Sb2": "1 Al at 2.65 Å, 6 Ba (2 at 3.42, 2 at 3.48 and 2 at 3.66 Å) and 1 Sb at 3.52 Å"}, "lowest_mixture_of_other_formulas": [{"formula": "Ba7Al4Sb9", "space_group": "Pmmn", "share_of_atoms": 0.952, "formation_energy_eV_per_atom": -0.989, "structure_is_from": "the Materials Project"}, {"formula": "AlSb", "space_group": "F-43m", "share_of_atoms": 0.032, "formation_energy_eV_per_atom": -0.238, "structure_is_from": "the Materials Project"}, {"formula": "Al", "share_of_atoms": 0.016}], "energy_above_that_mixture_meV_per_atom": 43}, "notes_on_the_results": {"notes": ["The states at the Fermi level are averaged over about 0.1 eV. Its bands overlap so little that this average may be what gives it most of them, so they and the Sommerfeld coefficient are only rough.", "Another structure of this formula, one built by analogy with a form of Ba₃Al₂As₄, in space group Pnma, lies 40 meV per atom below the crystal. That structure has a formation energy of −0.947 eV per atom and 34.5 Å³ per atom, and is listed with 36 atoms in its primitive cell. On its own mesh of k-points, that structure's gap is 0.9 eV in r²SCAN+rVV10 (a full calculation, which looks between those k-points, may find it up to 1 eV narrower, or closed).", "No moments survive from a start with parallel spins.", "It has no gap, as the valence and conduction bands overlap, by at least 0.11 eV.", "With spin–orbit coupling it has no gap, as the valence and conduction bands overlap by at least 0.09 eV. Without it there is none, as they overlap by at least 0.11 eV. The two overlaps come from different k-points, so a change in them needn't all be the coupling's.", "Its bands, in r²SCAN+rVV10, touch or overlap only slightly, and that functional can close a real gap."], "on_the_method": {"known_error": "On compounds with a large volume per atom in our tests, it missed measured formation enthalpies by 0.06 eV per atom and volumes by 1.7% on average. Its competing phases and elements may have used any of our builds. Put on one zero, their energies agreed within 0.13 meV per atom in nine of ten, but about one magnetic run in fifty ended in another state."}}, "run_times": {"relaxation_and_ground_state": ["The learned potential PET-MAD, first guess at the structure, which DFT may not use (9 atoms): 12 s on 4 vCPUs (AMD EPYC).", "r²SCAN+rVV10 single point, 2 runs (9 atoms): 21 s (135 k-points, light settings) and 28 s (36 k-points, spin-polarised) on 4 vCPUs (Intel Xeon).", "r²SCAN+rVV10 single point, 2 runs (9 atoms): 13 s (135 k-points, spin-polarised, light settings) and 23 s (360 k-points) on 16 vCPUs (Intel Xeon).", "r²SCAN+rVV10 relaxation, 2 runs (9 atoms): 16 s (135 k-points, 5 steps) and 17 s (60 k-points, 8 steps) on 16 vCPUs (Intel Xeon).", "r²SCAN+rVV10 single point with band energies, 2 runs (9 atoms, 160 k-points): 11 s (bands at 14 k-points) and 20 s (bands at 206 k-points) on 16 vCPUs (Intel Xeon).", "r²SCAN+rVV10 single point with density of states (9 atoms, 80 k-points, 640-point k-mesh for the density of states): 17 s on 16 vCPUs (Intel Xeon).", "r²SCAN+rVV10+SOC single point with density of states (9 atoms, 80 k-points, 640-point k-mesh for the density of states): 50 s on 16 vCPUs (Intel Xeon).", "r²SCAN+rVV10+SOC single point with band energies (9 atoms, 80 k-points, bands at 11 k-points): 42 s on 16 vCPUs (Intel Xeon).", "Together these used 60 vCPU-minutes."]}}